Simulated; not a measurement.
{"material": "amorphous Hf₅₁Al₄₉ oxynitride with 12% N", "nominal_atomic_percent": {"Al": 18.45, "Hf": 19.2, "N": 7.48, "O": 54.86}, "how_its_cells_were_made": "The learned potential PET-MAD-S 1.6 cooled 6 melts of about 100 atoms (starting temperature 4000 to 4500 K) at 88 to 99 K/ps, with its pressure corrected to DFT's, to 45% of their starting temperature, and then to 300 K in a few ps. VASP, in r²SCAN+rVV10 without spin, then relaxed each glass's atoms and volume at 0 K. Springs kept the hot anions from pairing. So fast a quench leaves more disorder than a real glass has, and the composition may really crystallise or unmix.", "cells": 6, "density": {"method": "The volume that VASP's r²SCAN+rVV10 gave after the learned potential's quench.", "known_error": "It was 4% from the measured density (root mean square) in 45 oxide glasses and dense films.", "g_per_cm3": 7.14}, "thermal_conductivity": {"method": "Calculated by the harmonic theory of Allen and Feldman, in r²SCAN+rVV10 without spin, by our plane-wave PAW DFT code. That relaxed each cell's atoms again at its volume, to 0.003 eV/Å, and found its force constants by perturbation theory, at 500 eV and Γ. They were interpolated to 4×4×4 wavevectors, with the long-ranged forces of the Born charges. A mode's diffusivity sums its couplings to the others by the heat flux, and we gave that sum's delta function a Gaussian's standard deviation of 1.3 to 1.4 meV, which is four spacings of the lower half of the modes. The modes have Bose–Einstein statistics, and the structure is frozen at every temperature. Anharmonicity, the long free paths of sound waves, any electrons' heat and a film's interfaces are left out.", "known_error": "It usually reads low, and it failed its check on films. For about 55 bulk oxide glasses at room temperature, it gave a median 0.8 of the measured value, and 0.65 to 1.1 for eight in ten. About a quarter of those were measured as diffusivities, which we multiplied by our own heat capacities. For 19 oxide and nitride films the median was 0.8 too, but that range was 0.5 to 1.6, and it predicted the changes between one laboratory's films no better than assuming none. In–Zn and In–Ga–Zn oxides read 0.45 to 0.75, and no oxide of Hf or Zr could be checked. Other temperatures are nearly unchecked, and the cold values can be much lower still, as Si₃N₄'s was at 100 K.", "numerical_tests": "In tests on three to fourteen oxide cells each, other k-points, a higher cutoff or HSE06 moved the value at 300 K by under 2%. Twice the atoms moved Al₂O₃'s by 2%, and SiO₂'s by −1 ± 8%. VASP's force constants, with our own sum, agreed within 3% in two cells.", "cautions": ["Some of these results are doubtful; see the notes after them."], "at_300_k_w_per_m_k": 0.899, "its_standard_error_over_the_cells": 0.01, "by_cell_at_300_k_w_per_m_k": {"1": 0.926, "2": 0.885, "3": 0.901, "4": 0.878, "5": 0.933, "6": 0.869}, "thermal_diffusivity_at_300_k_mm2_per_s": 0.352, "by_temperature_w_per_m_k": {"100 K": 0.372, "150 K": 0.553, "200 K": 0.701, "250 K": 0.814, "300 K": 0.899, "400 K": 1.01, "500 K": 1.07, "600 K": 1.11}, "notes_on_the_results": {"cautions": ["In cells 2 and 3, some interpolated modes away from Γ are imaginary, and are left out."]}}, "minimum_thermal_conductivity": {"method": "Cahill and Pohl's formula, for comparison, with the speeds of sound from Voigt's averages of VASP's r²SCAN+rVV10 elastic constants. For those a learned potential proposed how the ions follow a strain.", "known_error": "For about 75 oxides and nitrides, the value at 300 K was a median 1.0 times the measured one, and 0.7 to 1.6 for eight in ten. Such cells' Young's moduli average about a fifth under the measured ones, so the speeds are probably a tenth low.", "longitudinal_and_transverse_speeds_km_per_s": [5.54, 2.93], "at_300_k_w_per_m_k": 1.1, "at_high_temperature_w_per_m_k": 1.3}, "thermodynamics": {"method": "Our harmonic sums over the same r²SCAN+rVV10 modes of our DFT code, at constant volume.", "known_error": "They weren't checked against measurements. They leave out anharmonicity, expansion, the glass transition and the configurational entropy.", "heat_capacity_j_per_g_k": {"100 K": 0.13, "150 K": 0.205, "200 K": 0.269, "250 K": 0.319, "300 K": 0.358, "400 K": 0.409, "500 K": 0.439, "600 K": 0.458}, "vibrational_entropy_at_300_k_j_per_k_and_mole_of_atoms": 17.1, "zero_point_energy_mev_per_atom": 78.2}, "vibrations": {"method": "Our sums over the same harmonic r²SCAN+rVV10 modes and Allen–Feldman diffusivities of our DFT code, with the cells pooled. A participation ratio is 1 where all atoms share a mode's energy equally.", "known_error": "They weren't checked against measurements. In four cells of various glasses, VASP's wavenumbers agreed within about 5 cm⁻¹ (root mean square). So small a cell describes the lowest band poorly, and overstates a localised mode's participation ratio.", "columns": ["per cent of the modes", "their mean diffusivity in mm²/s", "per cent of the conductivity at 300 K", "their mean participation ratio at Γ", "per cent of the infrared intensity at Γ, by the Born charges of every cell"], "by_wavenumber_per_cm": {"0 to 50": [1.2, 0.963, 4.5, 0.12, 0.1], "50 to 100": [5.9, 0.48, 11.3, 0.17, 0.9], "100 to 150": [7.9, 0.367, 11.4, 0.19, 1.5], "150 to 200": [6.9, 0.334, 8.8, 0.3, 3.1], "200 to 250": [6.6, 0.323, 7.8, 0.39, 5.0], "250 to 300": [7.0, 0.344, 8.4, 0.41, 6.7], "300 to 350": [6.9, 0.352, 8.0, 0.4, 6.9], "350 to 400": [7.0, 0.342, 7.4, 0.4, 9.7], "400 to 450": [6.9, 0.352, 7.0, 0.38, 9.0], "450 to 500": [6.7, 0.343, 6.2, 0.38, 8.1], "500 to 550": [6.5, 0.318, 5.0, 0.36, 10.2], "550 to 600": [5.9, 0.297, 3.9, 0.35, 10.0], "600 to 650": [5.3, 0.281, 3.0, 0.31, 8.2], "650 to 700": [4.3, 0.295, 2.3, 0.29, 5.1], "700 to 750": [4.1, 0.279, 1.8, 0.27, 4.8], "750 to 800": [4.2, 0.261, 1.6, 0.22, 3.9], "800 to 850": [3.3, 0.231, 1.0, 0.17, 3.1], "850 to 900": [2.0, 0.188, 0.4, 0.11, 2.0], "900 to 950": [1.1, 0.132, 0.1, 0.06, 1.1], "950 to 1000": [0.3, 0.025, 0.0, 0.02, 0.4]}}, "dielectric_response": {"method": "Perturbation theory in r²SCAN+rVV10 by our DFT code, on a shifted 2×2×2 mesh, with the ions' part from the harmonic modes at Γ. One soft mode can dominate that part in a cell, so these are medians over every cell.", "known_error": "These weren't themselves checked against measurements. In 356 oxide cells both constants were a median 2% above those of a method in VASP, whose static constant erred by about 25% against measured oxides. That one was 1.6 to 1.8 times too high for five of nine films with much La or Zr, and only 0.4 to 0.6 of the four highest measured constants, those of Nb₂O₅, SrTa₂O₆, LaLuO₃ and a bismuth borate.", "electronic_dielectric_constant": 4.09, "static_dielectric_constant": 17.9, "mean_born_charges_e": {"Al": 2.94, "Hf": 4.82, "N": -2.81, "O": -2.29}}, "run_times": ["r²SCAN+rVV10 relaxation, perturbation theory with a field and Allen–Feldman sums in our DFT code, 6 runs (98 to 101 atoms): 583 to 770 s each on 16 vCPUs (AMD EPYC)."]}